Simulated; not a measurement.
{"material": "amorphous SiO₂/largely crystalline HfO₂ with an oxide layer of 50% Y and 50% Zr", "family": "dipole layers between amorphous silica and largely crystalline hafnia", "design": {"dopant": "Y", "codopant": "Zr", "share": 50}, "added_cations_1e14_per_cm2": {"Y": 3.63, "Zr": 3.63}, "method": "Learned potentials made this structure. NEP89 quenched the two films, and PET-MAD relaxed them, and then, with every mass set to 25 u, melted the middle of the stack at 5000 K, held it at 3200 K for 4.5 ps, cooled it to 1400 K in 9 ps and then to 100 K, and relaxed it. r²SCAN at 500 eV (PAW, Γ point, dipole correction) then relaxed it for up to 12 steps, towards 0.12 eV/Å. Atoms tagged 0 stayed where the potentials put them, and those tagged 2 moved as one body. The undoped stacks' and crystalline oxides' values were calculated beforehand in the DFT code, with the same PAW files. A threshold shift is the vacuum step of a blank, which is the same stack with a layer of HfO₂, less this stack's.", "check_against_measurements": "This method missed its check: for six elements, differences between mean shifts were 0.32 V off, where 0.25 was allowed and predicting no change gives 0.44. That supports a large change's direction, and not its size. The other quantities are unchecked. Measured with Y alone, in other stacks: −0.14 V for 0.1 nm of its oxide, and −0.22 V for 0.7 nm (Zheng et al., IEEE Transactions on Electron Devices, 2022). No measured shift was compared for Zr.", "limits": "There is no silicon channel, gate metal or fixed charge, and the layer was put at the interface by hand. The potentials have no explicit long-range electrostatics. PET-MAD's energies favour large dipoles more than r²SCAN's do, so it probably exaggerates differences between layers. The slab's free faces can set its gap. The melt's height is fixed by an assumed volume for each oxide, which the added thickness mostly repeats.", "note": "This is one small glass. Its step scatters from glass to glass by 0.6 to 1.2 V, depending on the layer, so only the mean of many is a prediction. A state's shares are as the DFT code divides it among the atoms, and another division would give other shares.", "zero_of_the_shifts": "The blank only adds HfO₂ to HfO₂, which should shift nothing, yet its vacuum step lies 0.26 ± 0.05 V from that of the stack with no layer, for an unknown cause. So the zero of these shifts is unsure by about that much, and those from the blank were mostly more negative than the measured ones.", "threshold_shift_of_all_cells_V": {"mean": -0.286, "standard_error": 0.068, "cells": 128, "mean_from_the_stack_with_no_layer": -0.021}, "r2SCAN": {"vacuum_step_hafnia_less_silica_eV": -1.371, "slab_gap_eV": 4.126, "highest_filled_state_shares": {"O": 0.95, "Si": 0.03, "Hf": 0.0, "Zr": 0.0, "Y": 0.01}, "lowest_empty_state_shares": {"O": 0.38, "Si": 0.01, "Hf": 0.35, "Zr": 0.23, "Y": 0.03}, "threshold_shift_V": 0.637, "largest_force_left_eV_per_angstrom": 0.085, "dopants": {"Y": {"effective_coordination_number": 5.3, "oxygen_bond_angstrom": 2.284, "share_of_its_oxygens_on_Si": 0.43, "share_of_its_oxygens_on_Hf": 0.7}, "Zr": {"effective_coordination_number": 5.41, "oxygen_bond_angstrom": 2.099, "share_of_its_oxygens_on_Si": 0.45, "share_of_its_oxygens_on_Hf": 0.77}}, "Si_O_Si_bridges": 37, "oxygens_on_one_Si": 22, "O_O_bonds": 0}, "structure_from_the_learned_potentials": {"cell_angstrom": [10.5, 10.5, 29.0], "elements": "O O Si O O O O O O O Si O O O Si Si O O Si Si O O Si Si O O Si O Si Si O Si Si Si Si Si O Si Si O Si O Si O O O O O Si O O O O O O Si O O O O O O O Si O O Si O O O O O O Hf Hf Hf O O O Hf O O O O O Hf O O O Hf Hf Hf O O O Hf O O O O O Hf O O O O O O O Hf O O O O Hf O Hf O O Hf Hf O O O Hf O O O O O Hf O Hf Hf Hf Hf O Hf O O O Hf O Hf Zr O O O O Y O O Y Zr Zr O O Y Y O Zr O O O O O", "tags": "1010001011010010111101101000001110001111111110101111000010000010000101112211222121112211111212222121121221212212111112122111222222211112111222211111111111111111111111", "positions_angstrom": [[8.412, 8.677, 10.052], [10.096, 2.97, 6.047], [0.262, 0.665, 10.946], [10.276, 7.886, 8.171], [8.275, 9.634, 7.527], [0.673, 5.413, 7.289], [8.364, 4.337, 10.511], [6.567, 9.819, 5.382], [1.204, 6.322, 9.719], [5.419, 2.153, 18.204], [7.968, 6.648, 6.396], [8.33, 6.832, 15.02], [10.433, 0.871, 7.592], [6.603, 4.826, 8.388], [8.496, 6.045, 13.551], [10.237, 1.318, 6.037], [9.595, 10.303, 11.631], [1.34, 0.875, 12.095], [2.52, 1.32, 15.468], [1.676, 5.127, 10.702], [8.426, 7.992, 5.54], [3.799, 2.071, 11.104], [7.428, 0.292, 13.238], [3.906, 7.888, 7.946], [6.142, 7.895, 11.093], [9.047, 0.356, 5.413], [1.273, 0.52, 8.423], [5.052, 3.951, 6.567], [8.095, 9.594, 5.914], [8.754, 8.41, 8.479], [6.954, 2.502, 9.433], [5.106, 9.063, 10.494], [3.206, 2.667, 9.734], [2.573, 0.771, 5.883], [4.541, 2.48, 7.018], [5.128, 10.182, 6.048], [9.784, 1.906, 10.342], [9.842, 4.868, 16.922], [7.678, 8.181, 11.51], [5.896, 4.526, 11.011], [6.9, 4.05, 9.792], [4.431, 9.829, 11.777], [5.908, 4.529, 12.631], [2.844, 4.236, 9.992], [1.978, 5.715, 12.177], [2.347, 10.496, 7.319], [8.734, 0.966, 13.926], [4.578, 6.407, 7.798], [9.686, 3.53, 10.06], [9.928, 5.281, 13.533], [8.484, 6.973, 12.191], [0.429, 4.111, 10.858], [7.896, 7.128, 7.965], [5.435, 1.147, 6.729], [3.135, 2.264, 6.222], [9.962, 4.317, 7.01], [0.947, 1.478, 15.032], [4.354, 2.448, 8.624], [2.32, 7.533, 7.708], [6.473, 6.124, 6.039], [8.878, 5.3, 6.286], [1.109, 0.936, 5.202], [4.022, 8.362, 9.495], [0.96, 6.769, 8.183], [9.624, 3.639, 8.456], [4.681, 8.892, 6.933], [5.628, 5.337, 7.19], [1.885, 1.88, 9.144], [3.78, 10.468, 5.123], [7.673, 9.255, 12.744], [0.238, 5.852, 15.97], [0.782, 10.193, 9.697], [5.653, 5.511, 21.866], [6.908, 2.009, 23.447], [6.958, 3.167, 17.336], [6.305, 1.631, 19.947], [8.376, 5.513, 22.053], [5.654, 2.009, 21.865], [5.616, 0.26, 23.822], [3.629, 8.72, 16.802], [5.614, 7.266, 23.822], [9.673, 0.047, 20.152], [2.599, 5.085, 15.244], [1.451, 6.6, 19.156], [0.361, 3.761, 23.814], [9.492, 7.261, 22.34], [9.868, 9.924, 15.593], [9.452, 7.393, 20.213], [7.859, 2.52, 19.081], [4.242, 3.887, 14.735], [9.526, 1.464, 15.876], [6.91, 9.008, 23.447], [6.4, 4.984, 18.345], [3.128, 2.012, 22.062], [5.656, 9.006, 21.864], [9.49, 3.761, 22.339], [0.362, 0.26, 23.815], [6.678, 7.791, 18.983], [8.378, 9.01, 22.054], [4.552, 3.591, 20.244], [1.733, 1.743, 19.428], [4.24, 7.264, 22.352], [10.208, 8.719, 18.09], [8.057, 7.259, 23.87], [2.802, 3.761, 23.874], [5.422, 8.28, 15.784], [5.614, 3.763, 23.822], [3.279, 4.483, 18.385], [8.055, 3.761, 23.866], [1.653, 9.01, 23.447], [6.169, 0.214, 14.3], [0.36, 7.261, 23.815], [4.359, 7.26, 20.271], [9.801, 3.786, 20.254], [4.816, 5.468, 19.404], [4.186, 6.686, 17.558], [10.257, 1.901, 19.552], [0.404, 5.505, 21.858], [1.846, 7.741, 16.575], [1.654, 5.509, 23.446], [6.909, 5.511, 23.447], [3.15, 9.095, 18.741], [5.728, 4.085, 15.974], [8.934, 3.651, 16.35], [9.491, 0.262, 22.341], [3.126, 9.014, 22.061], [2.801, 0.262, 23.876], [3.126, 5.513, 22.06], [0.4, 2.009, 21.86], [8.057, 0.26, 23.869], [4.242, 0.262, 22.353], [7.003, 10.285, 19.68], [6.518, 9.985, 16.194], [8.413, 8.882, 19.131], [5.125, 9.082, 19.61], [4.242, 3.764, 22.35], [4.714, 5.314, 13.419], [1.163, 6.049, 13.948], [7.929, 8.727, 16.982], [0.403, 9.006, 21.859], [8.374, 2.01, 22.053], [1.655, 2.011, 23.446], [2.8, 7.261, 23.875], [10.297, 5.618, 19.634], [3.381, 2.479, 18.715], [0.54, 4.417, 17.955], [0.534, 7.93, 14.173], [9.01, 5.918, 17.869], [5.973, 10.076, 9.622], [7.692, 0.681, 10.002], [6.751, 1.078, 11.989], [7.302, 4.983, 13.328], [0.212, 10.131, 13.512], [9.996, 8.054, 16.141], [4.66, 1.157, 12.56], [7.517, 1.32, 16.482], [2.909, 10.263, 15.687], [1.214, 8.785, 19.659], [6.631, 6.729, 16.848], [2.969, 2.287, 16.704], [2.208, 5.835, 17.245], [10.155, 1.42, 17.676], [4.501, 0.467, 20.226], [5.206, 9.956, 17.648], [5.504, 3.042, 13.232], [3.474, 1.928, 14.243]]}, "structure_after_r2SCAN": {"cell_angstrom": [10.5, 10.5, 29.0], "elements": "O O Si O O O O O O O Si O O O Si Si O O Si Si O O Si Si O O Si O Si Si O Si Si Si Si Si O Si Si O Si O Si O O O O O Si O O O O O O Si O O O O O O O Si O O Si O O O O O O Hf Hf Hf O O O Hf O O O O O Hf O O O Hf Hf Hf O O O Hf O O O O O Hf O O O O O O O Hf O O O O Hf O Hf O O Hf Hf O O O Hf O O O O O Hf O Hf Hf Hf Hf O Hf O O O Hf O Hf Zr O O O O Y O O Y Zr Zr O O Y Y O Zr O O O O O", "tags": "1010001011010010111101101000001110001111111110101111000010000010000101112211222121112211111212222121121221212212111112122111222222211112111222211111111111111111111111", "positions_angstrom": [[8.356, 8.59, 10.043], [10.096, 2.97, 6.047], [0.195, 0.612, 10.929], [10.276, 7.886, 8.171], [8.275, 9.634, 7.527], [0.673, 5.413, 7.289], [8.296, 4.241, 10.506], [6.567, 9.819, 5.382], [1.182, 6.322, 9.722], [5.056, 1.792, 18.03], [7.968, 6.648, 6.396], [8.075, 6.573, 14.865], [10.433, 0.871, 7.592], [6.603, 4.826, 8.388], [8.316, 5.805, 13.406], [10.237, 1.318, 6.037], [9.433, 10.287, 11.48], [1.214, 0.676, 12.146], [2.224, 1.049, 15.323], [1.634, 5.115, 10.691], [8.426, 7.992, 5.54], [3.651, 1.979, 11.064], [7.206, 0.132, 13.136], [3.906, 7.888, 7.946], [6.052, 7.798, 11.042], [9.047, 0.356, 5.413], [1.273, 0.52, 8.423], [5.052, 3.951, 6.567], [8.095, 9.594, 5.914], [8.754, 8.41, 8.479], [6.982, 2.425, 9.288], [5.05, 8.984, 10.456], [3.168, 2.668, 9.698], [2.573, 0.771, 5.883], [4.541, 2.48, 7.018], [5.128, 10.182, 6.048], [9.781, 1.884, 10.326], [9.502, 4.552, 16.758], [7.588, 8.047, 11.445], [5.781, 4.292, 10.92], [6.865, 3.945, 9.731], [4.303, 9.683, 11.722], [5.743, 4.284, 12.535], [2.819, 4.232, 9.999], [1.885, 5.684, 12.184], [2.347, 10.496, 7.319], [8.484, 0.864, 13.792], [4.578, 6.407, 7.798], [9.653, 3.497, 10.05], [9.764, 5.072, 13.384], [8.315, 6.776, 12.084], [0.391, 4.1, 10.838], [7.896, 7.128, 7.965], [5.435, 1.147, 6.729], [3.135, 2.264, 6.222], [9.962, 4.317, 7.01], [0.643, 1.176, 14.923], [4.354, 2.448, 8.624], [2.32, 7.533, 7.708], [6.473, 6.124, 6.039], [8.878, 5.3, 6.286], [1.109, 0.936, 5.202], [3.94, 8.326, 9.488], [0.96, 6.769, 8.183], [9.624, 3.639, 8.456], [4.681, 8.892, 6.933], [5.628, 5.337, 7.19], [1.853, 1.91, 9.086], [3.78, 10.468, 5.123], [7.64, 9.11, 12.697], [-0.09, 5.569, 15.858], [0.791, 10.182, 9.688], [5.248, 5.104, 21.682], [6.503, 1.602, 23.263], [6.607, 2.817, 17.221], [5.926, 1.225, 19.773], [7.972, 5.106, 21.868], [5.249, 1.602, 21.681], [5.211, -0.147, 23.638], [3.32, 8.391, 16.56], [5.21, 6.858, 23.637], [9.31, -0.358, 19.973], [2.33, 4.793, 15.124], [1.066, 6.277, 18.966], [-0.044, 3.354, 23.629], [9.088, 6.854, 22.156], [9.42, 9.658, 15.435], [9.05, 6.987, 20.036], [7.475, 2.153, 18.946], [3.996, 3.694, 14.598], [9.196, 1.216, 15.743], [6.505, 8.6, 23.263], [6.048, 4.604, 18.26], [2.724, 1.605, 21.877], [5.252, 8.599, 21.679], [9.086, 3.354, 22.155], [-0.043, -0.147, 23.63], [6.303, 7.398, 18.821], [7.973, 8.603, 21.869], [4.182, 3.194, 20.084], [1.377, 1.328, 19.279], [3.836, 6.857, 22.167], [9.862, 8.334, 17.911], [7.653, 6.852, 23.686], [2.398, 3.354, 23.689], [5.103, 7.959, 15.564], [5.21, 3.356, 23.638], [2.909, 4.148, 18.258], [7.651, 3.354, 23.681], [1.248, 8.603, 23.263], [5.924, -0.037, 14.154], [-0.044, 6.854, 23.63], [3.949, 6.886, 20.098], [9.439, 3.4, 20.07], [4.461, 5.095, 19.274], [3.893, 6.347, 17.392], [9.907, 1.511, 19.407], [-0.001, 5.098, 21.673], [1.599, 7.369, 16.256], [1.25, 5.102, 23.262], [6.505, 5.104, 23.262], [2.792, 8.722, 18.504], [5.455, 3.913, 15.868], [8.603, 3.33, 16.18], [9.086, -0.145, 22.157], [2.721, 8.606, 21.877], [2.397, -0.146, 23.692], [2.722, 5.106, 21.876], [-0.004, 1.602, 21.675], [7.652, -0.148, 23.684], [3.837, -0.145, 22.168], [6.64, 9.89, 19.524], [6.225, 9.63, 16.029], [8.045, 8.483, 18.962], [4.744, 8.688, 19.405], [3.838, 3.356, 22.166], [4.538, 5.088, 13.29], [0.945, 5.893, 13.899], [7.573, 8.351, 16.841], [-0.002, 8.599, 21.675], [7.969, 1.603, 21.869], [1.25, 1.603, 23.261], [2.396, 6.854, 23.69], [9.931, 5.242, 19.455], [3.013, 2.124, 18.581], [0.198, 4.076, 17.782], [0.173, 7.728, 14.043], [8.62, 5.537, 17.718], [5.928, 9.986, 9.589], [7.647, 0.605, 9.958], [6.553, 0.901, 11.88], [7.144, 4.72, 13.211], [-0.109, 9.901, 13.409], [9.592, 7.774, 15.945], [4.436, 0.982, 12.508], [7.187, 0.991, 16.354], [2.635, 9.986, 15.481], [0.861, 8.466, 19.474], [6.223, 6.328, 16.696], [2.611, 1.954, 16.61], [1.876, 5.516, 17.116], [9.806, 1.059, 17.544], [4.114, 0.075, 20.034], [4.897, 9.591, 17.464], [5.328, 2.815, 13.171], [3.221, 1.729, 14.165]]}, "run_times": ["melt and quench of 2 cells with the learned potential PET-MAD, 64 runs (166 atoms): 2,063 to 6,118 s each on 4 vCPUs (AMD EPYC, Intel Xeon).", "r²SCAN relaxation, 128 runs (166 atoms): 125 to 1,102 s each on 16 vCPUs (AMD EPYC, Intel Xeon).", "HSE06 single point, 4 runs (166 atoms): 423 to 1,475 s each on 16 vCPUs (AMD EPYC, Intel Xeon)."]}